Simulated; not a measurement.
{"formula": "In2MoO4(TeO3)2", "space_group": "P2_1/c", "property": "point defect", "of": {"defect": "Mo vacancy"}, "method": {"name": "HSE06 supercell at one k-point, with the atoms held where r²SCAN+rVV10 left them after a search in PBEsol, and corrected for its size", "program": "VASP 6.6.1, with our DFT code for the band gap and the permittivities, and pydefect 0.10.1 for the correction", "known_error": "This sort of defect wasn't checked systematically, but donors' levels deeper than 0.1 eV were 0.3 eV from measured ones on average, and anion vacancies' 0.5 eV."}, "notes": ["Charges from +2 to −6 were calculated, in a supercell of 120 atoms whose images lie 10.7 Å apart. There, at one mean-value k-point, away from Γ, VASP relaxed 76 defect structures with PBEsol, and then, with r²SCAN+rVV10, the best at each charge that the defect held. A relaxation stops, often at its first step in the second functional, once it is predicted to gain under 4 meV more in the first or 8 meV in the second, and that gain is counted. One that runs out of steps may have up to 50 meV left. The size correction (after Kumagai and Oba) uses a static permittivity of 11.9 to 19.5 by axis.", "Each charge's spin was chosen at a k-point that splits degenerate levels, and in PBEsol unless another came close there, so a higher one may be the true one. Only the nearest neighbours are listed, so longer bonds may be left out.", "The remaining notes are on the crystal's structure and ground state.", "In a wide-gap oxide of Ti, V, Nb, Ta, Mo or W, the gap in r²SCAN+rVV10 is typically 0 to 15% below the measured edge of absorption, by our tests."], "caution": "Some of these results are doubtful; see the notes after them.", "values": {"stable_charges": null, "transition_levels": null}, "structure": {"cell": {"a": 11.97, "b": 5.341, "c": 16.88, "beta": 131.83}, "sites": [["In", "4e", 0.0312, 0.2079, 0.1863], ["In", "4e", 0.1811, 0.7408, 0.1252], ["Mo", "4e", 0.3305, 0.7302, 0.3924], ["Te", "4e", 0.1879, 0.1945, 0.4657], ["Te", "4e", 0.3923, 0.2346, 0.7649], ["O", "4e", 0.0163, 0.1044, 0.9153], ["O", "4e", 0.0824, 0.0486, 0.3256], ["O", "4e", 0.1023, 0.5926, 0.9791], ["O", "4e", 0.189, 0.5306, 0.3732], ["O", "4e", 0.2067, 0.0759, 0.7186], ["O", "4e", 0.2549, 0.5687, 0.779], ["O", "4e", 0.2757, 0.0847, 0.134], ["O", "4e", 0.393, 0.5825, 0.9989], ["O", "4e", 0.3973, 0.5571, 0.2021], ["O", "4e", 0.48, 0.5783, 0.418]], "relaxed_in": "r²SCAN+rVV10", "starting_structure": "a measured one from the Crystallography Open Database"}, "ground_state": {"method": "r²SCAN+rVV10", "program": "our DFT code", "energy_above_hull_meV_per_atom": 0, "magnetic_order": "none"}, "notes_on_the_results": {"notes": ["The defect's levels aren't settled, since at a charge of −2 a run didn't finish or didn't settle. The study goes on without counting those runs of the defect, so none of the numbers below is settled.", "VASP then ran HSE06 on ten of the defect's structures and on the perfect cell, with the atoms held. Those are the states that were stable in r²SCAN or might become so, and the hybrid hasn't tested any other charge. The valence-band top is the perfect cell's highest level, moved by r²SCAN's step from its k-point to the true top, and the gap of 3.9 eV is HSE06's by our DFT code. These values leave out spin–orbit coupling, which hardly changes the ground state's gap.", "As the Fermi level rises through the gap, the defect's charge goes from +2 to −2, then −6. (+2/−2) lies 1.64 eV above the valence-band top and 2.28 eV below the conduction-band bottom. It takes more than one electron at once (negative U), and there the charge +1 lies 0.12 eV higher, 0 lies 0.13 eV higher and −1 lies 0.18 eV higher. (−2/−6) lies 2.88 eV above the valence-band top and 1.04 eV below the conduction-band bottom. It takes more than one electron at once (negative U), and there the charge −3 lies 0.37 eV higher, −4 lies 0.29 eV higher and −5 lies 0.25 eV higher.", "Counting from the valence-band top, the study from r²SCAN+rVV10's energies, in the same gap, has (+2/+1) at 1.66 eV; (+1/−2) at 1.71 eV; (−2/−6) at 2.70 eV.", "At a charge of −6, its 4 nearest O (at first 1.73 to 1.84 Å away) move by 0.4 to 0.6 Å outwards. At a charge of −2, with two unpaired electrons and 98% of the atoms' spin on two O, its 4 nearest O (at first 1.73 to 1.84 Å away) move by up to 0.5 Å outwards and 0.9 Å inwards, and two O have formed a bond of 1.22 Å. At a charge of +2, with two unpaired electrons and 97% of the atoms' spin on two O, one O atom nearby moves 1.5 Å away from the site, and then has 1 Te at 1.84 Å and 1 Mo at 2.25 Å, while 4 other O atoms move 0.8 to 1.3 Å, and two O have formed a bond of 1.22 Å.", "At a charge of −6, HSE06 leaves a force of 1.2 eV/Å, net of any in the perfect cell, on an atom, so that state might gain up to some tenths of an eV by relaxing.", "At a charge of −2 at least one starting structure didn't settle, or rearranged the whole cell, and is left out. At a charge of −4 or above, the vacancy's holes can bond the anions around it in many ways. So further starting structures brought those anions together, or moved one towards the empty site. The most promising new structures, if any, were also relaxed in r²SCAN+rVV10, and count where it finds them clearly lower. A still lower one isn't ruled out. At a charge of −6 the correction for the cell's size is 3.6 eV. It takes the charge as a point, and hasn't been tested here at so high a charge, so what rests on that state is less sure than usual."]}, "run_times": {"this_property": ["Our DFT code, r²SCAN single point, 2 runs (60 atoms): 13 s (12 k-points) and 39 s (60 k-points) on 16 vCPUs (AMD EPYC).", "Our DFT code, r²SCAN single point with band energies, 4 runs (60 atoms): from 28 s (30 k-points, bands at 4 k-points) to 42 s (12 k-points, bands at 46 k-points) on 16 vCPUs (AMD EPYC), summing to 2.3 min.", "Our DFT code, HSE06 single point with band energies (60 atoms, 8 k-points, bands at 1 k-point): 6.3 min on 32 vCPUs (AMD EPYC).", "Our DFT code, r²SCAN DFPT Γ-point phonons, permittivity and Born charges with their ground state (60 atoms, 12 k-points, further k-points of its own for the field's response): 9.2 min on 16 vCPUs (AMD EPYC).", "pydefect, finite-size charge corrections, 98 runs: 2 to 7 s each on 4 vCPUs, summing to 4.9 min.", "Its runs, timed or not, include those on the perfect crystal, and the semilocal search for the defect's structures."]}}